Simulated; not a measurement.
{"formula": "Ca6Fe2Sn7", "space_group": "C2/m", "property": "Bader charges", "method": {"name": "r²SCAN, with Bader's analysis of the density", "program": "our DFT code", "known_error": "In our tests on over 100 crystals, our DFT code's and VASP's mean charges of an element differed by 0.01 e in the median, and by about 0.3 e at most, in perchlorates, where our DFT code's match a calculation with all the electrons."}, "notes": ["Sites are numbered by element in the order of the structure's list, and are given only where an element's atoms differ by 0.05 e or more.", "A Bader charge is not an oxidation state: in a salt it's usually smaller, and in an alloy it also counts how the atoms share the space.", "Our own script averages the atoms' charges, and gives any maximum of the density on a bond between two like atoms of a non-metal or metalloid to those atoms.", "Electrons between the atoms, as in an electride, count as an atom's unless the density has a maximum there.", "The values leave out spin–orbit coupling.", "The remaining notes are on the crystal's structure and ground state.", "r²SCAN puts the magnetic metals Cr, Fe and Co too low in energy beside many of their compounds, so one that has been made can seem unstable, most of all where that element is among its competing phases.", "r²SCAN can give a metal moments that are too large, or that the real one lacks, and can choose the wrong order."], "caution": "The crystal's structure or ground state is in some doubt; see the notes after the results.", "structure": {"cell": {"a": 14.344, "b": 4.702, "c": 12.08, "beta": 93.64}, "sites": [["Ca", "4i", 0.1967, 0, 0.7944], ["Ca", "4i", 0.3648, 0, 0.4977], ["Ca", "4i", 0.4618, 0, 0.7974], ["Fe", "4i", 0.1722, 0, 0.0946], ["Sn", "2a", 0, 0, 0], ["Sn", "4i", 0.0106, 0, 0.6199], ["Sn", "4i", 0.1824, 0, 0.3182], ["Sn", "4i", 0.3449, 0, 0.0219]], "relaxed_in": "r²SCAN", "starting_structure": "a calculated one from the Open Quantum Materials Database"}, "values": {"mean_charges_e": {"Ca": 1.37, "Fe": -0.11, "Sn": -1.14}, "charges_of_unlike_sites_e": {"Sn1": -0.64, "Sn2": -1.3, "Sn3": -1.49, "Sn4": -0.88}, "mean_basin_volumes_Å3": {"Ca": 15.7, "Fe": 17.8, "Sn": 39.5}}, "ground_state": {"method": "r²SCAN", "program": "our DFT code", "energy_above_hull_meV_per_atom": 98, "magnetic_order": "antiferromagnetic"}, "notes_on_the_results": {"notes": ["The remaining notes are on the crystal's structure and ground state.", "In its magnetic order, a distortion shifts atoms by up to 0.09 Å, which is averaged out in the structure that is given."]}, "run_times": {"this_property": ["Our DFT code, r²SCAN single point with Bader charges (30 atoms, 160 k-points, spin-polarised): 11 min on 16 vCPUs (Intel Xeon)."]}}